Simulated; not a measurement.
{"formula": "Sc4HfRu", "space_group": "P4/mmm", "property": "electric field gradients and quadrupole couplings", "method": {"name": "r²SCAN", "program": "dft", "known_error": "In our tests on 74 crystals, 83 quadrupole couplings of various elements lay typically 10% from the measured ones, and within 25% four times in five, though small ones can be far off."}, "notes": ["The gradients are for atoms at rest. Vzz is the tensor's principal value of largest size. A coupling is the size of eQVzz/h, for the isotope's tabulated quadrupole moment Q (Stone, IAEA, INDC(NDS)-0833, 2021). A site's number counts its element's sites in the structure's order.", "Spin–orbit coupling is left out, which can move the gradients at and beside Hf. In our tests it moved some heavy elements' by next to nothing, and Bi's in Bi₂Se₃ by over half."], "caution": "Some of these results are doubtful; see the notes after them.", "values": {"sites": {"Sc1": {"Vzz_1e21_V_per_m2": 0.58, "asymmetry": 0.0, "Vzz_axis": "along c (towards a neighbouring Sc)", "isotope": "45Sc", "quadrupole_coupling_size_MHz": 3.11, "highest_NQR_line_MHz": 0.666}, "Sc2": {"Vzz_1e21_V_per_m2": -0.14, "asymmetry": 0.0, "Vzz_axis": "along c", "isotope": "45Sc", "quadrupole_coupling_size_MHz": 0.75, "highest_NQR_line_MHz": 0.161}, "Hf": {"Vzz_1e21_V_per_m2": 10.3, "asymmetry": 0.0, "isotope": "177Hf", "quadrupole_coupling_size_MHz": 839, "highest_NQR_line_MHz": 180}, "Ru": {"Vzz_1e21_V_per_m2": 5.4, "asymmetry": 0.0, "isotope": "101Ru", "quadrupole_coupling_size_MHz": 60.1, "highest_NQR_line_MHz": 18.0}}}, "structure": {"cell": {"a": 3.233, "c": 12.585}, "sites": [["Sc", "2g", 0, 0, 0.3796], ["Sc", "2h", 0.5, 0.5, 0.1719], ["Hf", "1a", 0, 0, 0], ["Ru", "1d", 0.5, 0.5, 0.5]], "relaxed_in": "r²SCAN", "starting_structure": "a calculated one from the Alexandria database"}, "ground_state": {"method": "r²SCAN", "program": "dft", "energy_above_hull_meV_per_atom": 79, "magnetic_order": "none"}, "notes_on_the_results": {"notes": ["At Hf and Ru, a coarser mesh of k-points may change the gradient by up to a quarter, or by 0.04 × 10²¹ V/m² where it is small."]}, "run_times": {"this_property": ["r²SCAN single point with electric field gradients (6 atoms, 3,240 k-points): 15 s on 16 vCPUs (AMD EPYC).", "r²SCAN single point with electric field gradients (6 atoms, 1,452 k-points): 22 s on 4 vCPUs (AMD EPYC).", "Together these used 5.5 vCPU-minutes."]}}